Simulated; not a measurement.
{"formula": "C2H3InO5", "space_group": "I-42d", "property": "electric field gradients and quadrupole couplings", "method": {"name": "r²SCAN+rVV10", "program": "dft", "known_error": "In our tests on 74 crystals, 83 quadrupole couplings of various elements lay typically 10% from the measured ones, and within 25% four times in five, though small ones can be far off."}, "notes": ["The gradients are for atoms at rest. Vzz is the tensor's principal value of largest size. A coupling is the size of eQVzz/h, for the isotope's tabulated quadrupole moment Q (Stone, IAEA, INDC(NDS)-0833, 2021). A site's number counts its element's sites in the structure's order.", "Spin–orbit coupling is left out, which can move the gradients at and beside In. In our tests it moved some heavy elements' by next to nothing, and Bi's in Bi₂Se₃ by over half.", "Our tests had no ²H. Where water or a CH₃, NH₃ or NH₄ group turns, a measured coupling is an average, and can be far smaller.", "The remaining notes are on the crystal's structure and ground state.", "The gap in r²SCAN+rVV10 is typically 20 to 30% too narrow, by our tests."], "caution": "Some of these results are doubtful; see the notes after them.", "structure": {"cell": {"a": 12.297, "c": 6.15}, "sites": [["In", "8d", 0.1444, 0.25, 0.125], ["H", "8d", 0.8804, 0.25, 0.125], ["H", "16e", 0.0624, 0.1238, 0.6654], ["C", "16e", 0.0093, 0.6436, 0.4856], ["O", "8d", 0.8013, 0.25, 0.125], ["O", "16e", 0.0025, 0.1869, 0.9482], ["O", "16e", 0.1009, 0.6213, 0.5656]], "relaxed_in": "r²SCAN+rVV10", "starting_structure": "a measured one from the Crystallography Open Database"}, "values": {"sites": {"In": {"Vzz_1e21_V_per_m2": -5.32, "asymmetry": 0.44, "Vzz_axis": "at 39° to its shortest bond (to O)", "isotope": "115In", "quadrupole_coupling_size_MHz": 99.3, "highest_NQR_line_MHz": 16.3}, "H1": {"Vzz_1e21_V_per_m2": 3.83, "asymmetry": 0.08, "isotope": "2H", "quadrupole_coupling_size_MHz": 0.265, "highest_NQR_line_MHz": 0.204}, "H2": {"Vzz_1e21_V_per_m2": 2.47, "asymmetry": 0.03, "isotope": "2H", "quadrupole_coupling_size_MHz": 0.17, "highest_NQR_line_MHz": 0.129}, "C": {"Vzz_1e21_V_per_m2": 4.45, "asymmetry": 0.62}, "O1": {"Vzz_1e21_V_per_m2": -11.7, "asymmetry": 0.49, "isotope": "17O", "quadrupole_coupling_size_MHz": 7.24, "highest_NQR_line_MHz": 2.08}, "O2": {"Vzz_1e21_V_per_m2": -11.1, "asymmetry": 0.77, "isotope": "17O", "quadrupole_coupling_size_MHz": 6.86, "highest_NQR_line_MHz": 1.89}, "O3": {"Vzz_1e21_V_per_m2": -10.2, "asymmetry": 0.82, "isotope": "17O", "quadrupole_coupling_size_MHz": 6.34, "highest_NQR_line_MHz": 1.73}}}, "ground_state": {"method": "r²SCAN+rVV10", "program": "dft", "energy_above_hull_meV_per_atom": 96, "magnetic_order": "none"}, "notes_on_the_results": {"notes": ["By Löwdin's projections, In's p orbital along the axis of Vzz holds 0.37 electrons, and the two across it 0.36 each on average. These counts move charge from anions to cations, so they compare only between sites with like neighbours, and to about 0.03 electron. In our tests an imbalance of under 0.2 electron followed the gradient poorly.", "Where the asymmetry is near 1, Vzz's sign and axis say little."]}, "run_times": {"this_property": ["r²SCAN+rVV10 single point with electric field gradients (44 atoms, 81 k-points): 25 s on 16 vCPUs (AMD EPYC).", "r²SCAN+rVV10 single point (44 atoms, 81 k-points): 34 s on 16 vCPUs (AMD EPYC).", "Together these used 16 vCPU-minutes."]}}